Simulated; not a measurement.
{"formula": "Ti4Ni2O", "space_group": "Fd-3m", "property": "the elastic constants, and the bulk, shear and Young's moduli", "method": {"name": "small strains, starting from the crystal as relaxed in revPBE+D3", "program": "our DFT code", "run_in": "revPBE+D3", "as_run": ["Our DFT code strained the relaxed crystal, in revPBE+D3."], "in_general": "The cell is strained slightly along each independent direction, its atoms are relaxed, and the elastic constants are read from the stresses, in the ground state's own method and magnetic order. The moduli are Hill's means for a dense polycrystal at 0 K. They say how a perfect crystal gives at first, and nothing of when it yields or breaks. Our DFT code, VASP or ABINIT gives the forces and stresses, and our own scripts fit the constants to them. Outside our DFT code they also relax the atoms, and they correct VASP's stress for its cutoff."}, "notes": ["Our DFT code strained the relaxed crystal, in revPBE+D3."], "caution": "Some of these results are doubtful; see the notes after them.", "values": {"bulk_modulus_in_GPa": null, "shear_modulus_in_GPa": null, "Young's_modulus_in_GPa": null}, "structure": {"origin_choice": 2, "cell": {"a": 11.119}, "sites": [["Ti", "16c", 0, 0, 0], ["Ti", "48f", 0.4415, 0.125, 0.125], ["Ni", "32e", 0.2118, 0.2118, 0.2118], ["O", "16d", 0.5, 0.5, 0.5]], "relaxed_in": "revPBE+D3", "starting_structure": "a measured one from the Crystallography Open Database"}, "notes_on_the_results": {"notes": ["Stiffness: no reliable result. A strained cell lies 0.4 meV per atom lower than it would if its stress were linear in the strain, so the stresses give no reliable elastic constants. That can happen where a strain lets an open shell's orbitals or spins settle into another state, or where the crystal is near an instability.", "A linear fit to the stresses all the same gives, in GPa, C₁₁ = 297, C₁₂ = 135, C₄₄ = 76.8 (atoms relaxed under strains of about 2%). Hill's mean of those gives a bulk modulus of 189 GPa and a shear modulus of 78.5 GPa. These numbers may be far off, and don't count as results."]}, "run_times": {"this_calculation": ["Our DFT code, revPBE+D3 relaxation in a fixed cell for the elastic constants, 3 runs (28 atoms, 9×9×9 k-mesh, spin-polarised): from 9.3 min (4 steps) to 23 min (6 steps) on 16 vCPUs, summing to 53 min.", "Our DFT code, revPBE+D3 relaxation in a fixed cell for the elastic constants, with its SCF unconverged (28 atoms, 9×9×9 k-mesh, spin-polarised): 2.9 min on 16 vCPUs (AMD EPYC).", "Together these used 15 vCPU-hours."]}}